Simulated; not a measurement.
{"material": "amorphous B₀.₆Ta₀.₄O₁.₉ on monolayer MoSe₂", "family": "amorphous insulators on monolayer channels", "design": {"channel": "MoSe2", "host": "B", "guest": "Ta", "share": 0.4, "nitrogen": 0}, "what": "one cell of amorphous B₀.₆Ta₀.₄O₁.₉", "formula": "Ta16B24O76", "method": "Quenched from the melt with the learned potential PET-MAD, which also gave the vibrations, and relaxed with its cell in r²SCAN (our DFT code). The gap with vibrations is from one snapshot, so its difference from the gap at rest is noisy. A gap is at Γ. It passes over one filled level for every 20 anions, and up to as many empty ones that are spread over fewer than ten atoms. The optical permittivity is from r²SCAN in VASP.", "check_against_measurements": {"summary": "This method failed its check, against 20 barriers for holes by photoemission on MoS₂ and WS₂ of one or more layers. A change of insulator was 1.31 eV off (root mean square), where 0.5 was allowed and predicting no change gives 1.28. The values were 1.0 eV off, and the worst, one each of TiO₂ and ZnO, 2.5 eV. Three changes of channel on silica were 0.95 eV off, against 0.57. Six conduction edges by internal photoemission were from 0.4 eV too low to 1.4 eV too high. These figures are from before hydrogen was tethered to the anions in the melt. The channel's gap, which the barrier for electrons subtracts, is unchecked, as are the density, the permittivity and the bonds.", "properties": {}}, "caveats": ["By our own rule, a cell is partly crystallised if its cations' strongest Bragg peak is over half a perfect crystal's. Glassy ones have 0.15 to 0.4 of it, and some lie between.", "The hybrid's gaps of these glasses can miss those of real films by about 2 eV either way. Silica's is 9.9 eV against a measured 8.9 (Afanas'ev and Stesmans, 2000)."], "quench_ps": 14.4, "partly_crystallised": false, "density_g_cm3": 4.041, "optical_permittivity_zz": 2.534, "gap_ev": {"r2scan": 4.204, "hse06": 5.227, "dielectric_dependent_pbe0": 7.389, "dielectric_dependent_pbe0_with_vibrations": 7.349}, "cations": {"B": {"anions_around": 3.042, "median_bond_angstrom": 1.37}, "Ta": {"anions_around": 5.375, "median_bond_angstrom": 1.938}}, "largest_force_left_ev_angstrom": 0.048, "structure_from_learned_potential": {"lattice_angstrom": [[12.195, 0.0, 0.0], [0.0, 12.195, 0.0], [0.0, 0.0, 12.195]], "sites_fractional": [["O", 0.7763, 0.2729, 0.2936], ["B", 0.4974, 0.2111, 0.615], ["O", 0.25, 0.7764, 0.9091], ["O", 0.4911, 0.8477, 0.4585], ["B", 0.8791, 0.4049, 0.675], ["O", 0.7863, 0.9443, 0.012], ["Ta", 0.0311, 0.7367, 0.6247], ["O", 0.8764, 0.6909, 0.6043], ["Ta", 0.3032, 0.1864, 0.2343], ["O", 0.8416, 0.4746, 0.7555], ["O", 0.5551, 0.6836, 0.7289], ["B", 0.0674, 0.264, 0.2927], ["O", 0.6143, 0.2772, 0.8849], ["Ta", 0.4853, 0.3543, 0.4027], ["O", 0.8803, 0.3331, 0.4447], ["O", 0.7928, 0.7186, 0.0099], ["B", 0.5619, 0.5784, 0.6799], ["Ta", 0.1995, 0.8267, 0.043], ["O", 0.1146, 0.9535, 0.9913], ["Ta", 0.0774, 0.065, 0.0877], ["O", 0.0978, 0.3625, 0.2565], ["O", 0.573, 0.8001, 0.9975], ["O", 0.9598, 0.9356, 0.3932], ["O", 0.1206, 0.2948, 0.5981], ["O", 0.8108, 0.5455, 0.9323], ["Ta", 0.1977, 0.3388, 0.7091], ["O", 0.3672, 0.2456, 0.3567], ["O", 0.5229, 0.2494, 0.515], ["Ta", 0.1256, 0.5072, 0.3121], ["O", 0.075, 0.6847, 0.4914], ["O", 0.2566, 0.4949, 0.2244], ["Ta", 0.6286, 0.9211, 0.4903], ["O", 0.2946, 0.9142, 0.1287], ["O", 0.2163, 0.5484, 0.4288], ["O", 0.6394, 0.3945, 0.3782], ["O", 0.1936, 0.1572, 0.1022], ["O", 0.4493, 0.8478, 0.7487], ["B", 0.8131, 0.4585, 0.863], ["Ta", 0.4194, 0.9901, 0.684], ["O", 0.2226, 0.7028, 0.1402], ["O", 0.3845, 0.6741, 0.8141], ["B", 0.6733, 0.3055, 0.3217], ["B", 0.3448, 0.1676, 0.8181], ["O", 0.2444, 0.2125, 0.7956], ["B", 0.4615, 0.7392, 0.7672], ["B", 0.8868, 0.9233, 0.3082], ["Ta", 0.6909, 0.8198, 0.0738], ["O", 0.8464, 0.8245, 0.2747], ["O", 0.5581, 0.9939, 0.6134], ["O", 0.2653, 0.0239, 0.2864], ["O", 0.4107, 0.1425, 0.6324], ["B", 0.9398, 0.4213, 0.4813], ["O", 0.1063, 0.4508, 0.7762], ["O", 0.9226, 0.456, 0.5862], ["Ta", 0.5787, 0.0868, 0.2309], ["B", 0.3394, 0.4214, 0.2169], ["O", 0.6503, 0.9624, 0.1659], ["O", 0.3406, 0.5972, 0.5973], ["O", 0.788, 0.3581, 0.9042], ["O", 0.9788, 0.8881, 0.6244], ["B", 0.8735, 0.2831, 0.3461], ["B", 0.1106, 0.6928, 0.1553], ["O", 0.5916, 0.027, 0.3711], ["B", 0.7386, 0.7911, 0.296], ["B", 0.795, 0.6556, 0.9204], ["O", 0.5623, 0.2413, 0.7033], ["O", 0.6637, 0.5692, 0.6298], ["O", 0.6973, 0.8146, 0.3956], ["O", 0.0077, 0.1062, 0.4844], ["O", 0.4339, 0.1073, 0.1831], ["O", 0.0677, 0.9989, 0.2224], ["O", 0.2104, 0.5988, 0.8388], ["O", 0.0568, 0.7687, 0.0905], ["B", 0.5338, 0.2485, 0.8116], ["B", 0.2344, 0.9789, 0.5174], ["O", 0.7711, 0.1877, 0.8113], ["O", 0.3192, 0.3223, 0.1627], ["O", 0.7718, 0.0045, 0.5006], ["O", 0.679, 0.7453, 0.2145], ["O", 0.147, 0.1864, 0.314], ["B", 0.8425, 0.1968, 0.726], ["O", 0.3077, 0.9399, 0.5917], ["B", 0.3201, 0.9389, 0.2363], ["B", 0.118, 0.5621, 0.7871], ["O", 0.3268, 0.7576, 0.4154], ["B", 0.4085, 0.8302, 0.3882], ["O", 0.4301, 0.2338, 0.8501], ["B", 0.3949, 0.4892, 0.6096], ["O", 0.0056, 0.478, 0.4118], ["O", 0.0637, 0.6215, 0.2269], ["O", 0.3188, 0.4099, 0.655], ["O", 0.9608, 0.2314, 0.297], ["Ta", 0.7982, 0.0563, 0.1111], ["O", 0.8767, 0.2931, 0.682], ["O", 0.3622, 0.0547, 0.8161], ["Ta", 0.1044, 0.0336, 0.381], ["O", 0.0419, 0.6332, 0.7442], ["O", 0.8504, 0.0157, 0.2514], ["O", 0.2175, 0.0837, 0.4895], ["O", 0.6848, 0.157, 0.1238], ["Ta", 0.7414, 0.6981, 0.6699], ["O", 0.4014, 0.8833, 0.2887], ["O", 0.4876, 0.5003, 0.6815], ["B", 0.2804, 0.6844, 0.8492], ["O", 0.4305, 0.453, 0.5004], ["O", 0.6897, 0.8259, 0.6108], ["B", 0.7238, 0.2751, 0.8654], ["O", 0.1651, 0.9084, 0.4584], ["O", 0.9347, 0.1225, 0.0604], ["O", 0.5876, 0.2367, 0.2928], ["Ta", 0.2433, 0.6767, 0.5152], ["O", 0.7771, 0.7038, 0.8188], ["O", 0.4351, 0.4322, 0.2718], ["Ta", 0.9111, 0.012, 0.5576], ["O", 0.8806, 0.1008, 0.6793], ["O", 0.1885, 0.7554, 0.6435]]}, "structure_after_r2scan": {"lattice_angstrom": [[12.158, 0.453, -0.203], [0.453, 12.341, 0.343], [-0.203, 0.343, 11.998]], "sites_fractional": [["O", 0.7638, 0.2849, 0.2955], ["B", 0.49, 0.2069, 0.6196], ["O", 0.286, 0.7564, 0.936], ["O", 0.5056, 0.8502, 0.4627], ["B", 0.8827, 0.4237, 0.6699], ["O", 0.7895, 0.9373, 0.017], ["Ta", 0.0385, 0.7439, 0.6497], ["O", 0.8854, 0.7015, 0.6412], ["Ta", 0.2876, 0.1768, 0.2234], ["O", 0.8486, 0.488, 0.7562], ["O", 0.554, 0.6757, 0.7041], ["B", 0.0658, 0.2758, 0.3069], ["O", 0.6281, 0.2826, 0.8782], ["Ta", 0.4579, 0.3431, 0.392], ["O", 0.8644, 0.3704, 0.4329], ["O", 0.7954, 0.7055, 0.0261], ["B", 0.5662, 0.58, 0.6436], ["Ta", 0.1939, 0.8189, 0.0392], ["O", 0.1077, 0.9468, 0.9784], ["Ta", 0.0704, 0.059, 0.0731], ["O", 0.1206, 0.3635, 0.3226], ["O", 0.5778, 0.8091, 0.0077], ["O", 0.9692, 0.927, 0.3962], ["O", 0.1431, 0.3057, 0.6193], ["O", 0.8326, 0.5368, 0.9445], ["Ta", 0.2244, 0.3389, 0.7315], ["O", 0.3542, 0.2299, 0.3453], ["O", 0.5071, 0.2403, 0.5131], ["Ta", 0.1073, 0.5226, 0.3006], ["O", 0.0652, 0.6892, 0.5148], ["O", 0.2185, 0.4926, 0.1901], ["Ta", 0.635, 0.923, 0.4971], ["O", 0.2879, 0.9008, 0.1279], ["O", 0.1982, 0.597, 0.3883], ["O", 0.6066, 0.3912, 0.3702], ["O", 0.1817, 0.1468, 0.084], ["O", 0.4622, 0.8395, 0.7563], ["B", 0.8265, 0.4611, 0.8666], ["Ta", 0.4262, 0.9858, 0.6933], ["O", 0.1684, 0.7431, 0.1823], ["O", 0.3979, 0.6641, 0.8075], ["B", 0.6558, 0.3077, 0.3172], ["B", 0.3675, 0.1515, 0.8387], ["O", 0.2669, 0.2085, 0.825], ["B", 0.4692, 0.7301, 0.7593], ["B", 0.8924, 0.9247, 0.3104], ["Ta", 0.699, 0.8186, 0.0832], ["O", 0.8533, 0.8311, 0.2736], ["O", 0.5587, 0.9952, 0.6159], ["O", 0.2612, 0.0156, 0.2791], ["O", 0.407, 0.1423, 0.6472], ["B", 0.9243, 0.4525, 0.4687], ["O", 0.1356, 0.4522, 0.7987], ["O", 0.9156, 0.4793, 0.5777], ["Ta", 0.5733, 0.0911, 0.2245], ["B", 0.3014, 0.4126, 0.1955], ["O", 0.6553, 0.9666, 0.1671], ["O", 0.3022, 0.5722, 0.5933], ["O", 0.7964, 0.3616, 0.9], ["O", 0.9874, 0.8996, 0.6362], ["B", 0.862, 0.3137, 0.3394], ["B", 0.0811, 0.6928, 0.1335], ["O", 0.5901, 0.0276, 0.3684], ["B", 0.7513, 0.7963, 0.3074], ["B", 0.7952, 0.6443, 0.9369], ["O", 0.5609, 0.2383, 0.7024], ["O", 0.6744, 0.5729, 0.6089], ["O", 0.7193, 0.8213, 0.4099], ["O", 0.0001, 0.1065, 0.4593], ["O", 0.4255, 0.1041, 0.1738], ["O", 0.0639, 0.989, 0.2112], ["O", 0.239, 0.5886, 0.8678], ["O", 0.0667, 0.7303, 0.0233], ["B", 0.5473, 0.2397, 0.8147], ["B", 0.2392, 0.9705, 0.5175], ["O", 0.7872, 0.2012, 0.7998], ["O", 0.2834, 0.3146, 0.1472], ["O", 0.7735, 0.0072, 0.5104], ["O", 0.6884, 0.7489, 0.2317], ["O", 0.1291, 0.1775, 0.2951], ["B", 0.8571, 0.215, 0.7149], ["O", 0.3138, 0.9398, 0.6011], ["B", 0.3149, 0.9254, 0.2348], ["B", 0.1462, 0.5601, 0.8131], ["O", 0.3543, 0.7473, 0.4466], ["B", 0.4194, 0.8217, 0.4007], ["O", 0.4592, 0.2047, 0.8686], ["B", 0.3856, 0.4778, 0.5969], ["O", 0.9839, 0.5116, 0.3972], ["O", 0.0265, 0.6166, 0.1901], ["O", 0.3502, 0.3972, 0.6779], ["O", 0.9543, 0.274, 0.2883], ["Ta", 0.7921, 0.0538, 0.1073], ["O", 0.888, 0.313, 0.6759], ["O", 0.379, 0.0394, 0.8325], ["Ta", 0.1026, 0.0242, 0.3707], ["O", 0.0668, 0.6384, 0.7725], ["O", 0.8521, 0.0217, 0.2542], ["O", 0.2108, 0.0736, 0.4808], ["O", 0.6762, 0.1588, 0.1148], ["Ta", 0.7428, 0.6884, 0.6801], ["O", 0.3965, 0.8656, 0.2944], ["O", 0.494, 0.5088, 0.6265], ["B", 0.306, 0.6714, 0.8678], ["O", 0.3885, 0.4358, 0.4849], ["O", 0.6918, 0.824, 0.6246], ["B", 0.7365, 0.2835, 0.8571], ["O", 0.1807, 0.8969, 0.4569], ["O", 0.9226, 0.1182, 0.0492], ["O", 0.5794, 0.2348, 0.2856], ["Ta", 0.233, 0.6874, 0.513], ["O", 0.7507, 0.6894, 0.8358], ["O", 0.3976, 0.4193, 0.2542], ["Ta", 0.9157, 0.0214, 0.556], ["O", 0.8963, 0.1227, 0.6651], ["O", 0.1955, 0.7613, 0.6485]]}, "run_times": ["r²SCAN and HSE06 on the channel in our DFT code, 2 runs (3 to 12 atoms): 10 to 58 s each on 16 vCPUs (AMD EPYC).", "melt, quench and vibrations of the glass with PET-MAD, 6 runs (116 atoms): 1,143 to 2,749 s each on 4 vCPUs (AMD EPYC, Intel Xeon).", "r²SCAN relaxation of the glass in our DFT code, 6 runs (116 atoms): 215 to 746 s each on 16 vCPUs (AMD EPYC, Intel Xeon).", "levels of the glass in our DFT code, once with HSE06 and twice with dielectric-dependent PBE0, 6 runs (116 atoms): 225 to 488 s each on 16 vCPUs (AMD EPYC, Intel Xeon).", "melt and quench of the film with PET-MAD, 16 runs (145 atoms): 2,550 to 3,404 s each on 4 vCPUs (AMD EPYC).", "relaxation of the sheet on the film with PET-MAD and D3, 16 runs (181 atoms): 403 to 692 s each on 4 vCPUs (AMD EPYC).", "r²SCAN+rVV10 relaxation of the stack in our DFT code, 16 runs (181 atoms): 81 to 337 s each on 16 vCPUs (AMD EPYC, Intel Xeon)."]}